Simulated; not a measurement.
{"formula": "Cs2CaPuO6", "space_group": "Fm-3m", "property": "electric field gradients and quadrupole couplings", "method": {"name": "r²SCAN", "program": "dft", "known_error": "In our tests on 74 crystals, 83 quadrupole couplings of various elements lay typically 10% from the measured ones, and within 25% four times in five, though small ones can be far off."}, "notes": ["The gradients are for atoms at rest. Vzz is the tensor's principal value of largest size. A coupling is the size of eQVzz/h, for the isotope's tabulated quadrupole moment Q (Stone, IAEA, INDC(NDS)-0833, 2021).", "Spin–orbit coupling is left out, which can move the gradients at and beside Pu. In our tests it moved some heavy elements' by next to nothing, and Bi's in Bi₂Se₃ by over half.", "The remaining notes are on the crystal's structure and ground state.", "The ground state's two gaps alone don't show whether spin–orbit coupling has inverted the bands.", "Where empty 5f levels set the gap, that in r²SCAN can be far narrower than a hybrid functional's, and we haven't tested it against measurement.", "With spin–orbit coupling a gap in r²SCAN is usually too narrow, unless the bands are inverted, so it needn't be nearer the real one than the gap without."], "values": {"sites": {"Cs": {"Vzz_1e21_V_per_m2": 0.0}, "Ca": {"Vzz_1e21_V_per_m2": 0.0}, "Pu": {"Vzz_1e21_V_per_m2": 0.0}, "O": {"Vzz_1e21_V_per_m2": 5.58, "asymmetry": 0.0, "Vzz_axis": "along ⟨100⟩ (towards a neighbouring Pu)", "isotope": "17O", "quadrupole_coupling_size_MHz": 3.45, "highest_NQR_line_MHz": 1.04}}}, "structure": {"cell": {"a": 8.826}, "sites": [["Cs", "8c", 0.25, 0.25, 0.25], ["Ca", "4a", 0, 0, 0], ["Pu", "4b", 0.5, 0.5, 0.5], ["O", "24e", 0.2761, 0, 0]], "relaxed_in": "r²SCAN", "starting_structure": "a calculated one from the Alexandria database"}, "ground_state": {"method": "r²SCAN", "program": "dft", "energy_above_hull_meV_per_atom": 88, "magnetic_order": "none"}, "notes_on_the_results": {"notes": ["Among the atoms of O, Vzz lies along 3 different directions.", "By Löwdin's projections, O's p orbital along the axis of Vzz holds 1.47 electrons, and the two across it 1.59 each on average. These counts move charge from anions to cations, so they compare only between sites with like neighbours, and to about 0.03 electron. In our tests an imbalance of under 0.2 electron followed the gradient poorly."]}, "run_times": {"this_property": ["r²SCAN single point with electric field gradients (10 atoms, 6×6×6 k-mesh): 12 s on 4 vCPUs (Intel Xeon).", "r²SCAN single point (10 atoms, 6×6×6 k-mesh): 14 s on 4 vCPUs (Intel Xeon).", "Together these used 1.7 vCPU-minutes."]}}